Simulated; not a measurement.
{"formula": "K2Te", "space_group": "Fm-3m", "property": "an insulator's gap by self-consistent GW, with excitons in the screening", "method": {"name": "QSGW with the vertex, starting from the crystal as relaxed in r²SCAN+rVV10", "program": "VASP 6.6.1; our DFT code", "as_run": ["QSGW with the vertex, by VASP on top of our DFT code's G₀W₀, on the structure that r²SCAN+rVV10 relaxed in our DFT code, without spin–orbit coupling or phonons. Starting from HSE06, the levels and orbitals are iterated in both G and the screening, first plainly and then with the attraction between electrons and holes in the screening."], "by_quantity": ["band gap, least direct gap: QSGW with the vertex"], "in_general": "Quasiparticle self-consistent GW, with a vertex that adds the attraction between electrons and holes to its screening, and so removes most of plain QSGW's excess. A like method missed measured gaps by 0.3 eV on average over 101 crystals (Großmann and colleagues, 2025). Spin–orbit coupling and phonons, which both narrow gaps, are left out. Our DFT code calculates the first step and VASP the further cycles. Our own scripts extrapolate the first step in plane waves and k-points, add the cycles' change, corrected for their coarse mesh, and interpolate onto denser bands."}, "notes": ["QSGW with the vertex, by VASP on top of our DFT code's G₀W₀, on the structure that r²SCAN+rVV10 relaxed in our DFT code, without spin–orbit coupling or phonons. Starting from HSE06, the levels and orbitals are iterated in both G and the screening, first plainly and then with the attraction between electrons and holes in the screening.", "The attraction between electrons and holes makes the electrons screen more strongly, and that is what narrows the gap."], "structure": {"cell": {"a": 8.12}, "sites": [["K", "8c", 0.25, 0.25, 0.25], ["Te", "4a", 0, 0, 0]], "relaxed_in": "r²SCAN+rVV10", "starting_structure": "a measured one from the Crystallography Open Database"}, "values": {"band_gap_by_QSGW_with_the_vertex_in_eV": 4.34, "least_direct_gap_by_QSGW_with_the_vertex_in_eV": 4.38}, "notes_on_the_results": {"notes": ["Band gap by QSGW with the vertex: 4.34 eV, indirect, from L to Γ. The least direct gap is 4.38 eV, at Γ. Other k-points, in another valley or along a flat band, lie so near an edge in energy that whether the gap is direct is too close to tell. Taken at face value, the valence band is about as high at a point near k = (0.5, 0.5, 0) as at L. Here k is in the reciprocal axes of the conventional cell.", "Between the two edge states HSE06 gives a gap of 3.00 eV, one step of GW from it gives 4.21, QSGW gives 4.85 and QSGW with the vertex gives 4.34.", "Spin–orbit coupling narrows r²SCAN's gap by 0.20 eV, which isn't included."], "on_the_method": {"caveats": ["The vertex's step is from 8 k-points, with 10 filled bands and 125 empty ones. The numerical error is about ±0.24 eV, its largest part from the wide broadening with which the cycles were run."], "uncertainty_of_the_calculation": {"band gap": "0.24 eV"}}}, "run_times": {"this_calculation": ["Our DFT code, G₀W₀@HSE06 quasiparticle energies with their ground state, 2 runs (3 atoms, 321 bands, 100 eV screening cutoff): 9 s (16 k-points) and 21 s (4×4×4 k-mesh) on 4 vCPUs (Intel Xeon).", "Our DFT code, G₀W₀@r²SCAN quasiparticle energies with their ground state, 3 runs (3 atoms, 4 k-points): from 5 s (321 bands, 100 eV screening cutoff) to 17 s (1,291 bands, 260 eV screening cutoff) on 4 vCPUs (AMD EPYC), summing to 30 s.", "Our DFT code, G₀W₀@r²SCAN quasiparticle energies with their ground state (3 atoms, 4 k-points, 2,448 bands, 400 eV screening cutoff): 13 s on 16 vCPUs (AMD EPYC).", "Our DFT code, r²SCAN+rVV10 single point with band energies (3 atoms, 4×4×4 k-mesh, bands at 4 k-points): 4 s on 4 vCPUs (AMD EPYC).", "Our DFT code, r²SCAN single point, 2 runs (3 atoms): 4 s (4×4×4 k-mesh) and 4 s (7×7×7 k-mesh) on 4 vCPUs (AMD EPYC).", "Our DFT code, r²SCAN single point with band energies, 2 runs (3 atoms, 4×4×4 k-mesh): 3 s (bands at 12 k-points) and 4 s (bands at 33 k-points) on 4 vCPUs (AMD EPYC).", "Our DFT code, r²SCAN+SOC single point with band energies (3 atoms, 4×4×4 k-mesh, with a search for the band edges over many further k-points): 6 s on 16 vCPUs (Intel Xeon)."]}}